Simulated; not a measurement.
{"formula": "C12H16CaN12O16Rb2", "space_group": "C2/m", "property": "Bader charges", "method": {"name": "r²SCAN+rVV10, with Bader's analysis of the density", "program": "our DFT code", "known_error": "In our tests on over 100 crystals, our DFT code's and VASP's mean charges of an element differed by 0.01 e in the median, and by about 0.3 e at most, in perchlorates, where our DFT code's match a calculation with all the electrons."}, "notes": ["Sites are numbered by element in the order of the structure's list, and are given only where an element's atoms differ by 0.05 e or more.", "A Bader charge is not an oxidation state: in a salt it's usually smaller, and in an alloy it also counts how the atoms share the space.", "Our own script averages the atoms' charges, and gives any maximum of the density on a bond between two like atoms of a non-metal or metalloid to those atoms.", "The remaining notes are on the crystal's structure and ground state.", "The gap in r²SCAN+rVV10 is typically 20 to 30% too narrow, by our tests."], "structure": {"cell": {"a": 10.555, "b": 16.5, "c": 6.89, "beta": 98.51}, "sites": [["Rb", "4i", 0.3616, 0, 0.2282], ["Ca", "2a", 0, 0, 0], ["C", "4g", 0, 0.3186, 0], ["C", "4h", 0, 0.3101, 0.5], ["C", "8j", 0.1023, 0.1812, 0.5911], ["C", "8j", 0.1026, 0.1896, 0.092], ["O", "4g", 0, 0.3928, 0], ["O", "4h", 0, 0.3842, 0.5], ["O", "4i", 0.101, 0, 0.3324], ["O", "4i", 0.1879, 0, 0.8527], ["O", "8j", 0.1994, 0.1463, 0.677], ["O", "8j", 0.1988, 0.1543, 0.1782], ["N", "4g", 0, 0.1487, 0], ["N", "4h", 0, 0.14, 0.5], ["N", "8j", 0.1009, 0.2649, 0.5896], ["N", "8j", 0.1001, 0.2735, 0.0916], ["H", "8j", 0.0707, 0.0476, 0.3976], ["H", "8j", 0.1767, 0.3043, 0.1685], ["H", "8j", 0.1783, 0.2954, 0.6665], ["H", "8j", 0.1981, 0.0482, 0.7729]], "relaxed_in": "r²SCAN+rVV10", "starting_structure": "a measured one from the Crystallography Open Database"}, "values": {"mean_charges_e": {"Rb": 0.91, "Ca": 1.66, "C": 1.97, "O": -1.27, "N": -1.34, "H": 0.58}, "charges_of_unlike_sites_e": {"C1": 2.02, "C2": 2.02, "C3": 1.94, "C4": 1.94, "H1": 0.62, "H2": 0.54, "H3": 0.54, "H4": 0.64}, "mean_basin_volumes_Å3": {"Rb": 25.9, "Ca": 12.2, "C": 3.9, "O": 17.6, "N": 13.0, "H": 2.0}}, "ground_state": {"method": "r²SCAN+rVV10", "program": "our DFT code", "energy_above_hull_meV_per_atom": 4, "magnetic_order": "none"}, "notes_on_the_results": {"notes": ["The basins leave out 2% of the cell, where the density is under 0.001 electrons per bohr³."]}, "run_times": {"this_property": ["Our DFT code, r²SCAN+rVV10 single point with Bader charges (59 atoms, 80 k-points): 41 s on 16 vCPUs (AMD EPYC)."]}}